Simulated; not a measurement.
{"film": "amorphous Sn–Zn oxide (Sn:Zn = 1:1)", "defect": "one added H", "series": "Added H atoms in amorphous Sn–Zn oxide (Sn:Zn = 1:1), from site to site", "method": "Plane-wave PAW DFT in our DFT code, at the one k-point (¼, ¼, ¼) and at the film's own fixed lattice. r²SCAN found the structures, with the middle of a smooth cutoff at 330 eV in the searches and then at 540 eV. HSE06, DD-PBE0 and HISS are single points at those structures, at 510 eV. DD-PBE0 has 1/ε∞ = 0.263 of exact exchange, by the film's calculated ε∞, and HISS is a double range-separated hybrid. An even number of electrons was relaxed without spin, and then tested for a lower magnetic state in r²SCAN, but in the hybrids only at saddles with a narrow gap. \"HSE06, relaxed\" is no single point, but has each structure converged again in HSE06. At each charge DFT relaxed starting structures about the site, and for a full shell that stayed there a learned potential proposed more. The lowest form at the site was taken, which needn't be the lowest in the cell. Where hops were searched, it then settled, step by step, into any lower minimum that it reaches with its electrons kept, either over less than 0.2 eV or, if that minimum is no hop away, by a way no higher than its lowest hop. Values are for the settled form unless they say otherwise. H was searched throughout one sphere, of radius 3.5 Å about an O, so its forms lie at different places. At +1 it's a hydroxyl. At −1 it was searched as H⁻ on metal, and separately as a hydroxyl beside two electrons that metals trap within 4.2 Å of the H, and a level takes the lower of those in each method unless it says otherwise. That second search mostly began by drawing two metals together as the O between them made way, or by making room for a lone pair on any Sn, Sb or Ge. It had no learned potential, hops or settling, so how fast its form arises is unknown, and charge 0 wasn't started from it. A formation energy has the Fermi level at the conduction edge, counts O from ½O₂ and H from ½H₂ at rest, and has Kumagai and Oba's correction for a charge's images. A level (q/q′) is the Fermi level at which those charges tie. Levels are counted from the same method's conduction edge in the perfect cell, with its atoms at rest, so a negative one is in the gap and a positive one in the band. That edge is at Γ, from a 2×2×2 mesh. Electrons that spread over more than a quarter of the atoms are the band's, and give no value. Atoms' shares and charges, lengths and harmonic wavenumbers are r²SCAN's. A free energy adds the ideal gas and three modes for each atom that comes or goes, and no other change in the film's vibrations or edges. To see whether the glass itself had relaxed, each full shell's form was undone, with any missing O put back in the best of up to 25 holes. A form one hop away wasn't, and may include such a gain. It's the end of one of the lowest few hops, and others may end lower. A metal counts as bonded to O and to H within 2.6 and 2.35 Å for Sn and 2.5 and 2.25 Å for Zn. A bond to O is broken or made if it passes that by 0.15 Å on both sides. Coordinates are in Å from the O, the vacant site, the H or the middle of two H.", "film's_making": "The film is modelled by 6 cubic and periodic cells of 155 atoms, with no surface and no hydrogen of their own. They're fully oxidised (Sn at +4, Zn at +2), so no cation dopes them, and they have no carriers. A learned potential cooled each from a melt, at 30 K/ps from 1,900 to 700 K, at no pressure. Its cations began mixed at random, and cells so small can't show whether they would separate. r²SCAN relaxed the cells to zero pressure, though a cube keeps a shear stress, mostly of 1 to 2 GPa, and aged them: it put a vacancy (neutral, and +2) or a proton at each O, or a hydride beside each metal atom, relaxed, undid that and relaxed again, and kept forms that were over 0.04 eV lower with no O–O or metal–metal bond. A wider search can still find lower ones. A sputtered or ALD film isn't made so, and its structure may differ.", "known_errors": "A random sample of defects was repeated, across some tens of amorphous oxides of In or Sn with various other cations. At the same structures, 34 r²SCAN levels differed in VASP by 0.03 eV, and 70 formation energies by 0.05 (root mean squares; 2 and 4% of the gap). From each method's conduction edge, 136 levels lay on average 0.53 eV higher in r²SCAN than in the RPA with G₀W₀'s edge, and 0.38 higher in HSE06 (20 and 14% of G₀W₀'s gap). DD-PBE0's and HISS's differed from the RPA's by 2 and 4% of it (root mean squares), though their gaps are 19 and 23% wider. None of those was a one-electron level, or that of a hydroxyl's own search. At 16 sites in ten oxides with other cations than In, Ga and Zn, about 50% more starts were added to r²SCAN's search for a hydroxyl at −1. Fourteen kept their energy within 0.05 eV. One came out 0.09 eV higher, and one 0.74 lower, which lowers its level by about a third of r²SCAN's gap. The following tests are of the same methods in amorphous In–Ga–Zn oxides. At 34 sites r²SCAN's search was repeated with twice the effort and another seed. Of their 60 forms, 49 kept their energy within 0.05 eV. Seven came out lower, by up to 0.4 eV (about 30% of r²SCAN's gap), and four higher, by up to 0.75. Forms in five compositions were relaxed again in cells eight times as large, in r²SCAN at the lower cutoff and with no new search. Some bare vacancies then gave their electrons to the band, and fell by 0.4 to 1.5 eV (30% of r²SCAN's gap or more), so the small cell can hold forms that a film wouldn't. They were all three neutral ones whose filled level lay within 0.3 eV of the conduction edge, three of 13 from there to 0.7, and seven of nine at +1 within 0.6, but none of 13 deeper forms. With electrons kept at the defect, 39 levels moved by 0.05 eV (root mean square; 4% of that gap), and 81 formation energies by 0.06, but 20 others, in which more than five atoms move over 0.5 Å, by 0.18 (15%). Those tests were made before the hydroxyl was searched at −1. With about twice the starts its energy stayed within 0.05 eV at 17 of 24 sites, fell at six, by up to 0.3 eV (about 25% of r²SCAN's gap), and rose at one, by 0.4. A site then also starts from the whole cell's other minima, which lowered about one in eight, by a median of 0.3 eV and up to 1.2. Others may be missed by as much. In cells eight times as large, 20 forms with two electrons trapped beside one H were relaxed again too. Five of the nine whose filled level lay over r²SCAN's conduction edge or within 0.3 eV of it gave them to the band, but none of 11 deeper ones. With their electrons kept, their levels moved by 0.05 eV (root mean square; 3% of r²SCAN's gap). With the hydroxyl, 13 r²SCAN levels differed in VASP by 0.02 eV (2% of the gap), and 11 lay on average 0.57 eV over the RPA's, HSE06's 0.36 over, DD-PBE0's 0.04 under and HISS's 0.06 over (19, 12, 1 and 2% of G₀W₀'s gap). The correction for images puts its whole charge at the H, which by a model of two point charges lowers its level by about 0.02 eV.", "lab_check": "Nothing that this method gives for defects in this film has been checked against measurements. Against six measured amorphous oxides with Sn or Mg, HSE06's gaps were on average 31% too narrow, and HISS's and DD-PBE0's 12 and 15% off (root mean squares). What follows is of the same method in oxides of In, Ga and Zn alone. We found no measured thermodynamic level or formation energy of this defect in an amorphous film, so those and their trends with composition are unchecked. r²SCAN and HSE06 make H a shallow donor in crystalline ZnO, In₂O₃ and β-Ga₂O₃, as H or muonium is observed to be, while DD-PBE0 and HISS put its (+1/−1) level 0.3 eV under β-Ga₂O₃'s conduction edge. In dense amorphous InGaZnO₄ each method makes the lowest H⁺ stabler than the lowest H⁻ up to the conduction edge, in all eight cells, and in HSE06 no neutral atom was stable at any of 58 sites, as measured carriers and muons imply. A hydroxyl beside two trapped electrons, which was searched after that check, is stabler than the cell's lowest H⁺ at the edge in one of them in DD-PBE0 and HISS, and in none in r²SCAN or HSE06. With no bar set, H⁻'s filled level there (at the 50 or so sites where it stood out from the valence band) was on average 27% shallower in HSE06 than a measured state that grows with H but may be OH's, and 3 to 6% deeper in HISS and DD-PBE0. Five of hydrogen's harmonic wavenumbers in crystalline ZnO and In₂O₃ were 5.3% from measured ones in r²SCAN (root mean square, with the stretches' anharmonicity taken out), which just misses our bar of 5%. HSE06's gap of amorphous InGaZnO₄ is 21% under measured ones, and DD-PBE0's and HISS's are 8 to 9% over.", "cell": {"atoms": "Sn31 Zn31 O93", "side_Å": 12.39, "film's_density_g/cm³": 6.2}, "site": "cell 6, site 91, an O that was chosen at random, apart from its cell's others", "cell's_gap_eV": {"r²SCAN": 1.15, "HSE06": 2.26, "DD-PBE0": 3.09, "HISS": 3.25, "HSE06, relaxed": 2.33}, "calculated_static_permittivity_in_the_correction": 13.5, "charges": [{"charge": "+1", "starting_structures": "60, of which 15 went to another place or bonding", "hydrogen_is": "a hydroxyl", "hydrogen": [{"nearest_O_Å": 0.999, "next_O_Å": 1.59, "between_those_O_Å": 2.54, "nearest_O's_metals": "Zn at 1.91 Å (4 O), Zn at 1.99 Å (4 O), Zn at 2.11 Å (5 O)", "Bader_charge_e": 0.63}], "from_the_chosen_site_Å": 4.37, "film's_change": {"furthest_move": "Zn by 0.47 Å"}, "atoms_within_3.5_Å_xyz": "H 0.00 0.00 0.00; O 0.85 0.09 0.51; O -0.97 -0.55 -1.13; Zn 0.94 -2.02 0.50; Zn 2.29 0.92 -0.57; Zn 0.89 0.99 2.20; Sn -0.63 1.07 -2.34; O 1.40 0.53 -2.29; O -0.58 -2.16 1.75; O -0.25 2.77 -1.29; Zn -2.48 -1.49 1.52; Zn 1.15 -1.44 -2.87; O 2.03 -2.42 -1.31", "H's_wavenumbers_cm⁻¹": [3023, 1135, 965], "formation_energy_eV": {"r²SCAN": -1.22, "HSE06": -1.12, "DD-PBE0": -0.78, "HISS": -0.83, "HSE06, relaxed": -1.06}, "of_which_the_images'_correction_in_r²SCAN_eV": 0.11}, {"charge": "0", "searched_without": "any start from the hydroxyl beside trapped electrons, which with one electron may be a form too, and the lowest", "starting_structures": "2, of which 2 gave electrons to the conduction band", "no_form": "r²SCAN found none here, and the hybrids weren't tried."}, {"charge": "−1", "searched_as": "H⁻ on metal", "starting_structures": "45, of which 8 went to another place or bonding and 17 gave electrons to the conduction band", "hydrogen_is": "H on metal", "hydrogen": [{"nearest_O_Å": 2.402, "its_metals": "Sn at 1.72 Å (5 O)", "Bader_charge_e": -0.38}], "from_the_chosen_site_Å": 3.23, "film's_change": {"furthest_move": "O by 1.36 Å", "move_over_0.5_Å": "2 O", "bonds_broken": "1 Sn–O", "bonds_made": "1 Sn–O and 1 Zn–O"}, "atoms_within_3.5_Å_xyz": "H 0.00 0.00 0.00; Sn 0.99 -1.39 0.22; Zn 1.67 0.69 -1.58; O -1.78 -0.24 1.60; O -1.05 2.19 0.33; O -0.14 1.35 -2.18; O 1.12 -1.34 -1.95; O 2.68 -0.17 0.08; Sn -2.59 0.82 0.15; O -0.50 -2.75 -0.19; O 1.24 -1.28 2.26; Zn -2.04 -2.06 0.73; O 1.81 1.87 1.70; Sn -0.09 2.63 2.10; O -3.16 -1.01 -0.60; Sn -0.13 3.14 -1.31", "H's_wavenumbers_cm⁻¹": [1888, 743, 668], "highest_filled_Kohn–Sham_level_with_over_8%_on_H,_where_near_or_over_the_valence_edge_eV": {"HSE06": -1.8, "DD-PBE0": -2.61, "HISS": -2.68, "HSE06, relaxed": -1.88}, "formation_energy_eV": {"r²SCAN": 1.92, "HSE06": 1.77, "DD-PBE0": 1.4, "HISS": 1.36, "HSE06, relaxed": 1.72}, "of_which_the_images'_correction_in_r²SCAN_eV": 0.1, "to_add_for_a_free_energy_eV": {"for its H, against 0.05 bar of H₂": {"100 °C": 0.32}}}, {"charge": "−1", "searched_as": "a hydroxyl beside two trapped electrons", "starting_structures": "132, of which 25 went to another place or bonding, 79 gave electrons to the conduction band and 5 trapped their charge elsewhere in the film. The structure given was relaxed from a minimum of another search in this cell", "hydrogen_is": "a hydroxyl", "hydrogen": [{"nearest_O_Å": 0.997, "next_O_Å": 1.79, "between_those_O_Å": 2.76, "nearest_O's_metals": "Sn at 2.08 Å (6 O), Sn at 2.31 Å (6 O), Sn at 2.49 Å (4 O)", "Bader_charge_e": 0.62}], "trapped_electrons": {"of_the_highest_filled_level": "Sn with 4 O has 32% (and gains 0.96 e)"}, "from_the_chosen_site_Å": 3.03, "film's_change": {"furthest_move": "O by 1.59 Å", "move_over_0.5_Å": "3 O", "bonds_broken": "2 Sn–O and 1 Zn–O", "bonds_made": "1 Sn–O and 2 Zn–O"}, "atoms_within_3.5_Å_xyz": "H 0.00 0.00 0.00; O 0.25 0.64 0.72; O -0.15 -0.83 -1.59; Sn 0.63 2.45 -0.23; O 1.97 -1.63 0.19; Sn 1.39 -1.02 2.18; O -0.33 1.92 -1.98; Sn -1.63 0.37 -2.34; O -2.74 0.77 -0.69; Zn -2.86 -0.86 0.48; Sn -0.95 1.38 2.54; O 2.54 1.62 -0.46; O -1.23 2.66 0.86; Sn 1.63 -1.88 -1.82; O -2.57 0.09 2.21; Zn -1.32 -2.66 -1.80; O -2.22 -2.68 0.00", "H's_wavenumbers_cm⁻¹": [3113, 1074, 834], "trapped_electrons'_Kohn–Sham_level_eV": {"r²SCAN": 0.0, "HSE06": -0.5, "DD-PBE0": -1.23, "HISS": -0.96, "HSE06, relaxed": -0.65}, "formation_energy_eV": {"r²SCAN": 1.46, "HSE06": 1.35, "DD-PBE0": 1.01, "HISS": 1.17, "HSE06, relaxed": 1.28}, "of_which_the_images'_correction_in_r²SCAN_eV": 0.1, "to_add_for_a_free_energy_eV": {"for its H, against 0.05 bar of H₂": {"100 °C": 0.43}}, "relaxed_at_+1,_in_r²SCAN_at_the_lower_cutoff": {"over_the_form_given_at_+1_eV": 1.94, "film's_furthest_atom_from_its_first_place_Å": 1.6}}], "level_(+1/−1)_from_the_conduction_edge_eV": {"r²SCAN": 1.34, "HSE06": 1.24, "DD-PBE0": 0.9, "HISS": 1.0, "HSE06, relaxed": 1.17}, "that_level_with_each_form_at_−1_eV": {"searched as H⁻ on metal": {"r²SCAN": 1.57, "HSE06": 1.44, "DD-PBE0": 1.09, "HISS": 1.09, "HSE06, relaxed": 1.39}, "searched as a hydroxyl beside two trapped electrons": {"r²SCAN": 1.34, "HSE06": 1.24, "DD-PBE0": 0.9, "HISS": 1.0, "HSE06, relaxed": 1.17}}, "stable_charge_at_the_conduction_edge,_before_any_hop": {"r²SCAN": "+1", "HSE06": "+1", "DD-PBE0": "+1", "HISS": "+1", "HSE06, relaxed": "+1"}, "those_methods_agree_on_it": true, "notes": ["At charge +1, it settled outside the places or the bonding that were searched, and the values are for where it went.", "In the second form at −1, in r²SCAN, the highest filled level lies over the conduction edge or within 0.3 eV of it, so in a larger cell the band may take its electrons.", "In the second form at −1, the film doesn't go back once the defect is undone, but in r²SCAN stays 1.31 eV over where it began."], "note_on_the_runs": "A run of rough relaxations has up to four, with the time of all and the steps of the longest.", "run_times": ["rough r²SCAN relaxations of a search, in our DFT code, 70 runs (155 to 156 atoms): 66 to 4,389 s each on 4 vCPUs (AMD EPYC, Intel Xeon).", "relaxations with a learned potential, and not DFT, 2 runs (156 atoms): 7 to 8 s each on one shared H100.", "r²SCAN relaxation and single point, in our DFT code, 5 runs (155 to 156 atoms): 148 to 659 s each on 8 vCPUs (AMD EPYC, Intel Xeon).", "single points in HSE06, DD-PBE0, HISS, with the search for lower states, in our DFT code, 4 runs (155 to 156 atoms): 36 to 49 s each on one H100.", "HSE06 relaxation and single point, in our DFT code, 4 runs (155 to 156 atoms): 23 to 37 s each on one H100.", "r²SCAN force constants by finite differences, in our DFT code, 3 runs (156 atoms): 306 to 699 s each on 8 vCPUs (AMD EPYC, Intel Xeon).", "the molecule H₂ in each method, in our DFT code (2 atoms): 148 s on 8 vCPUs (AMD EPYC).", "single points in r²SCAN, HSE06, DD-PBE0, HISS, with the search for lower states, in our DFT code (155 atoms): 110 s on one H100.", "single points in HSE06, with the search for lower states, in our DFT code (155 atoms): 39 s on one H100."]}